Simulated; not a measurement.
{"formula": "PrZr2F11", "space_group": "Ibam", "property": "Bader charges", "method": {"name": "r²SCAN, with Bader's analysis of the density", "program": "our DFT code", "known_error": "In our tests on ten compounds of lanthanides with 4f in the core, our DFT code's charge on the lanthanide was 0.03 to 0.08 e higher than VASP's, and no other element's differed by more."}, "notes": ["A Bader charge is not an oxidation state: in a salt it's usually smaller, and in an alloy it also counts how the atoms share the space.", "Our own script averages the atoms' charges, and gives any maximum of the density on a bond between two like atoms of a non-metal or metalloid to those atoms.", "The remaining notes are on the crystal's structure and ground state.", "Pr is calculated as trivalent, with its 4f electrons held in the core, so their moment and levels are left out. Its PAW file is pslibrary's, regenerated with an added f projector that was set by agreement with VASP.", "Pr's filled 4f level can really lie above the anions' bands, and narrow the gap greatly.", "The gap in r²SCAN is usually too narrow, unless a real 4f level lies inside it."], "values": {"mean_charges_e": {"Pr": 2.5, "Zr": 2.92, "F": -0.76}, "mean_basin_volumes_Å3": {"Pr": 16.4, "Zr": 9.7, "F": 15.1}}, "structure": {"cell": {"a": 7.801, "b": 10.098, "c": 11.017}, "sites": [["Pr", "4a", 0, 0, 0.25], ["Zr", "8j", 0.1329, 0.3193, 0], ["F", "4d", 0.5, 0, 0], ["F", "8j", 0.13, 0.7193, 0], ["F", "16k", 0.1028, 0.1858, 0.1365], ["F", "16k", 0.2353, 0.0766, 0.3714]], "relaxed_in": "r²SCAN", "starting_structure": "a measured one from the Crystallography Open Database"}, "ground_state": {"method": "r²SCAN", "program": "our DFT code", "energy_above_hull_meV_per_atom": 10, "magnetic_order_without_4f_moments": "none"}, "notes_on_the_results": {"notes": ["The basins leave out 7% of the cell, where the density is under 0.001 electrons per bohr³."]}, "run_times": {"this_property": ["Our DFT code, r²SCAN single point with Bader charges (28 atoms, 96 k-points): 13 s on 16 vCPUs (AMD EPYC)."]}}